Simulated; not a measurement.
{"formula": "Cs2NpO2S2", "space_group": "C2/m", "property": "refractive index and optical absorption", "method": {"name": "r²SCAN+rVV10 by independent particles, moved to HSE06's gap, without excitons, local fields, phonons or spin–orbit coupling", "program": "dft", "known_error": "We have no test on magnets, and in our tests on 54 other crystals with direct gaps over 1.2 eV, it missed the refractive index measured below the gap by 3% on average."}, "notes": ["In a magnet one shift for all transitions is crude, and those within an ion's own shell, which colour many such crystals, are missing. With Np, spin–orbit coupling could lower the edge by anything from almost nothing to about 1.2 eV, and no value from this spectrum is corrected for that. If p, d or f levels of Np form a band edge, spin–orbit coupling mixes them, which can brighten a weak or forbidden transition, though not one that parity forbids, and can shrink the spread between polarisations. r²SCAN+rVV10 misplaces the f levels of Np, so the transitions from or to them are unreliable.", "Spin–orbit coupling, which is left out, splits a partly filled f shell, and may change the gap and this spectrum markedly.", "The onsets share the error of HSE06's gap. We have no test on such magnets, and in our tests on four magnetic dioxides of actinides HSE06 missed the measured gap by 0.3 eV on average.", "The remaining notes are on the crystal's structure and ground state.", "A partly filled 5f shell has several states in r²SCAN, and a calculation can end in one that is up to 0.1 eV per atom above the lowest, with another gap and another ranking of the magnetic orders.", "The ground state's moments on neptunium are the spins alone, without the orbital moments that spin–orbit coupling brings. The real moments on neptunium, and their order, may be quite different, or they may vanish.", "r²SCAN puts the filled 5f levels of neptunium too high and the empty ones too low, so the real gap may be much wider than r²SCAN's.", "With spin–orbit coupling a gap in r²SCAN+rVV10 is usually too narrow, so it needn't be nearer the real one than the gap without.", "r²SCAN+rVV10 can choose the wrong magnetic order, or give one to a crystal that really has none."], "values": {"refractive_index_at_long_wavelengths": 2.12, "electronic_permittivity": 4.48, "refractive_index_at_589_nm": 2.35, "refractive_index_at_589_nm_by_polarisation": {"at 18° from a": 2.02, "at 11° from c": 2.25, "along b": 2.72}, "birefringence_at_long_wavelengths": 0.351, "birefringence_at_589_nm": 0.703, "abbe_number": null, "onset_of_direct_absorption_at_1_per_μm_eV": 2.45, "onset_above_band_gap_eV": 0.29, "onset_of_direct_absorption_at_10_per_μm_eV": 2.62, "direct_absorption_at_589_nm_per_μm": 0, "efficiency_of_an_ideal_solar_cell_0.5_μm_thick_by_direct_absorption_percent": 13.0}, "structure": {"cell": {"a": 13.367, "b": 4.102, "c": 7.796, "beta": 118.85}, "sites": [["Cs", "4i", 0.1753, 0, 0.6882], ["Np", "2a", 0, 0, 0], ["O", "4i", 0.1487, 0, 0.0609], ["S", "4i", 0.4599, 0, 0.7472]], "relaxed_in": "r²SCAN+rVV10", "starting_structure": "a calculated one from the Alexandria database"}, "ground_state": {"method": "r²SCAN+rVV10", "program": "dft", "energy_above_hull_meV_per_atom": 47, "magnetic_order": "antiferromagnetic"}, "notes_on_the_results": {"notes": ["Every transition is moved up by 0.92 eV, which makes the least direct gap 2.17 eV, as in HSE06. That is also its band gap, to within 0.02 eV.", "The transition across r²SCAN+rVV10's least direct gap is forbidden or nearly so: its Kane energy 2|p|²/m is under 0.01 eV. No transition at that point up to 3.0 eV higher has a mean Kane energy of 1 eV.", "Some polarisation reaches 1 per μm at 2.34 eV, and at 3.27 eV all of them do, a spread of 0.93 eV. The first polarisation lies at 26° from a and the last at 16° from a, 43° apart.", "Up to 9 eV, the mean ε₂, smoothed by 0.1 eV, has 5 peaks, of which the lowest in energy and the most prominent are 5.0 at 2.8 eV, 3.3 at 4.3 eV, 5.9 at 7.7 eV and 5.5 at 8.2 eV.", "The mean index rises by 0.5369 from 656 to 486 nm, for an Abbe number of 2.5, which doesn't count, since the crystal absorbs at or near those wavelengths.", "Sunlight (AM1.5G) offers 11.3 mA/cm² above the band gap of 2.16 eV, of which a film 500 nm thick on a mirror, with no reflection at its front, absorbs 7.6. With only the radiative loss of a perfect absorber with that gap, a film's efficiency would be 13.0%."]}, "run_times": {"this_property": ["HSE06 single point with band energies, 2 runs (14 atoms, 3×3×3 k-mesh, bands at 7 k-points, spin-polarised): 5.9 to 6.8 min each on 16 vCPUs (AMD EPYC).", "PBEsol+U single point, 2 runs (14 atoms, 8 k-points, spin-polarised): 7 to 10 s each on 4 vCPUs (AMD EPYC).", "PBEsol+U search for the lowest filling of the orbitals (14 atoms, 8 k-points, spin-polarised, light settings): 64 s on 4 vCPUs (AMD EPYC).", "r²SCAN+rVV10 single point with independent-particle optics, 2 runs (14 atoms, 144 k-points, spin-polarised): 1.7 min (1 k-point for the optics, 46 empty bands) and 19 min (92 empty bands, k·p interpolation between the k-points) on 16 vCPUs (AMD EPYC).", "Together these used 9.1 vCPU-hours."]}}